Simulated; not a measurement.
{"formula": "Na6SrBr8", "space_group": "Fm-3m", "property": "refractive index and optical absorption", "method": {"name": "r²SCAN+rVV10 by independent particles, moved to HSE06's gap, without excitons, local fields, phonons or spin–orbit coupling", "program": "dft", "known_error": "In our tests on 54 crystals with direct gaps over 1.2 eV, it missed the refractive index measured below the gap by 3% on average, while Abbe numbers were about a quarter too high, and absorption near the edge was often only half the measured."}, "notes": ["The onsets rest on HSE06's gap, which is too narrow in such halides, and leave out excitons, which lower a real edge and so take back part of that error. In our tests on five, that gap lay from 1.5 eV under the measured edge of absorption to 0.3 above it.", "The remaining notes are on the crystal's structure and ground state.", "The gap of a halide in r²SCAN+rVV10 is typically 25 to 35% too narrow, by our tests."], "caution": "Some of these results are doubtful; see the notes after them.", "structure": {"cell": {"a": 11.888}, "sites": [["Na", "24d", 0, 0.25, 0.25], ["Sr", "4a", 0, 0, 0], ["Br", "8c", 0.25, 0.25, 0.25], ["Br", "24e", 0.2525, 0, 0]], "relaxed_in": "r²SCAN+rVV10", "starting_structure": "a calculated one from the Alexandria database"}, "values": {"refractive_index_at_long_wavelengths": 1.7, "electronic_permittivity": 2.89, "refractive_index_at_589_nm": 1.73, "abbe_number": 36, "onset_of_direct_absorption_at_1_per_μm_eV": 5.51, "onset_above_band_gap_eV": 0.01, "onset_of_direct_absorption_at_10_per_μm_eV": 6.31, "direct_absorption_at_589_nm_per_μm": 0, "efficiency_of_an_ideal_solar_cell_0.5_μm_thick_by_direct_absorption_percent": 0.0}, "ground_state": {"method": "r²SCAN+rVV10", "program": "dft", "energy_above_hull_meV_per_atom": 24, "magnetic_order": "none"}, "notes_on_the_results": {"notes": ["Every transition is moved up by 0.52 eV, which makes the least direct gap 5.50 eV, as in HSE06. That is also its band gap.", "The transition across r²SCAN+rVV10's least direct gap, at Γ, is allowed: its Kane energy 2|p|²/m is 9.51 eV, as a mean over polarisations. That is summed over the 3 transitions within about 0.03 eV of the lowest.", "Up to 12 eV, the mean ε₂, smoothed by 0.1 eV, has peaks of 5.3 at 7.8 eV, 4.7 at 10.1 eV and 4.2 at 11.3 eV.", "Spin–orbit coupling, which is left out, narrows the least direct gap by 0.19 eV, and may move the onsets by as much."]}, "run_times": {"this_property": ["HSE06 single point with band energies (15 atoms, 16 k-points, bands at 2 k-points): 17 s on 16 vCPUs (Intel Xeon).", "r²SCAN+rVV10 single point with independent-particle optics (15 atoms, 4×4×4 k-mesh, 140 bands, k·p interpolation between the k-points): 59 s on 4 vCPUs (Intel Xeon).", "r²SCAN+rVV10 single point with independent-particle optics (15 atoms, 4×4×4 k-mesh, 1 k-point for the optics, 47 empty bands): 36 s on 4 vCPUs (Intel Xeon).", "Together these used 11 vCPU-minutes."]}}